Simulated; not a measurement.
{"formula": "Ba3Ca3As4P2", "space_group": "P-62m", "property": "band gap", "method": {"name": "HSE06, without phonons or spin–orbit coupling, but for the values that name the coupling", "program": "dft", "known_error": "In our tests on 27 semiconductors to which it gave under 1 eV, HSE06 missed the measured gap by 0.2 eV on average."}, "notes": ["In our tests on 16 gaps under 4 eV, HSE06 with the coupling was 0.2 eV narrower than measured on average, and it can be 1 eV narrower in an ionic crystal."], "structure": {"cell": {"a": 8.148, "c": 6.315}, "sites": [["Ba", "3f", 0.3578, 0, 0], ["Ca", "3g", 0.6937, 0, 0.5], ["As", "4h", "1/3", "2/3", 0.3065], ["P", "2e", 0, 0, 0.1889]], "relaxed_in": "r²SCAN+rVV10", "starting_structure": "a calculated one from the Open Quantum Materials Database"}, "values": {"band_gap_eV": 0.92, "gap_type": "indirect", "valence_top_at": "Γ", "conduction_bottom_at": "A", "least_direct_gap_eV": 1.4, "least_direct_gap_at": "H", "band_gap_with_spin_orbit_eV": 0.85}, "ground_state": {"method": "r²SCAN+rVV10", "program": "dft", "energy_above_hull_meV_per_atom": 65, "band_gap_eV": 0.56, "magnetic_order": "none"}, "notes_on_the_results": {"notes": ["The gap with spin–orbit coupling is HSE06's, less the 0.07 eV that the coupling takes from the gap in r²SCAN on this structure."]}, "run_times": {"this_property": ["HSE06 single point with band energies (12 atoms, 80 k-points, bands at 3 k-points): 54 s on 16 vCPUs (AMD EPYC).", "r²SCAN single point, 2 runs (12 atoms): 12 s (36 k-points) and 20 s (150 k-points) on 4 vCPUs (AMD EPYC).", "r²SCAN single point with band energies (12 atoms, 80 k-points, bands at 64 k-points): 15 s on 16 vCPUs (AMD EPYC).", "r²SCAN single point with band energies, 2 runs (12 atoms, 80 k-points): 16 s (bands at 6 k-points) and 30 s (bands at 27 k-points) on 4 vCPUs (AMD EPYC).", "r²SCAN+SOC single point with band energies (12 atoms, 80 k-points, with a search for the band edges over many further k-points): 54 s on 16 vCPUs (AMD EPYC).", "Together these used 38 vCPU-minutes.", "Of these, the runs added for a study of the band edges with spin–orbit coupling (methods run: r²SCAN, r²SCAN+SOC) used 24 vCPU-minutes.", "A calculation may also rest on runs that weren't added for it."]}}